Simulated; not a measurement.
{"material": "TiGe₂ on CdS(000-1)", "family": "semiconductors under one contact", "design": {"semiconductor": "CdS", "face": "(000-1)", "contact": "TiGe2"}, "name": "TiGe₂ on CdS(000-1)", "semiconductor": "CdS", "semiconductor_face": "(000-1)", "contact": "TiGe2", "contact_structure": "C54", "contact_space_group": "Fddd", "spin": "none, so any magnetic order is left out", "terminating_element": null, "segregated_element": null, "method": "Periodic cells of alternating semiconductor and contact, each with two interfaces and its own orientation of the contact, which takes the strain. The learned potential PET-MAD chose each cell's endings and arrangement. Our DFT code then relaxed all but the semiconductor's middle in r²SCAN (PAW, 480 eV). A barrier joins r²SCAN's Fermi level to the bulk's HSE06 band edges through the electrostatic potential in that middle, with spin–orbit coupling in the valence edge. It is the named face's, and the interface energy is the mean of that face's and the opposite one's. The interface energy is against the bulk semiconductor and the strained contact, whose strain energy is the learned potential's, at the chemical potentials given, which are in the middle of any range that is left free, and against the pure element for any added atoms. That with no reservoir has each cell at the potentials that favour it least, of those that the two crystals allow. A relaxation has settled once its forces are under 0.12 eV/Å and the next step promises under 0.03 eV, or once they are under 0.35 eV/Å and two steps have gained under 0.03 eV.", "check_against_measurements": {"summary": "The calculated electron barriers were compared with 84 published values, for cleanly laid metals and a few silicides on 16 semiconductors, and their difference between two semiconductors under one contact was 0.42 eV off (root mean square), or 0.38 eV without two partly finished cases. Diamond, SiC, GaN and ZnO were then set aside, as their barriers had been 0.6 to 1.2 eV off in separate checks of changing the contact, and on the other eleven it was 0.30 eV off, against 0.58 eV for predicting none, with barriers that were 0.16 eV too low on average, and nearly 0.4 eV on ZnS, ZnTe and CdTe. The difference between two contacts on one III–V crystal was worse than predicting none, and so was that between two nitrides or other such compounds on Si or Ge. On Ge, counting a later comparison, six of the seven contacts that were calculated under 0.35 eV measure 0.49 to 0.60. The ordered alloys, InAs, GaSb, AlSb, AlP, BP, BAs, BeTe, CdSe, the polar faces of CdS, compound contacts on any of these but Si and Ge, hole barriers, interface energies and the effect of changing the face are unchecked.", "properties": {"electron barrier": {"bar": "missed, with an error in a change of 0.42 eV, against a bar of 0.40 and 1.50 for predicting no change, once two partly finished cases are counted", "least_change_taken_as_resolved": "0.45 eV"}}, "failed": {"a barrier's change between two contacts on one III–V crystal": "an error in a change of 0.22 eV, against a bar of 0.40 and 0.17 for predicting no change", "a barrier's change between two nitrides or other such compounds on Si or Ge": "an error in a change of 0.36 eV, against a bar of 0.40 and 0.26 for predicting no change"}}, "notes": ["with one cell, the barrier is that of the arrangement found, and another search could give a different one", "on this polar face the barrier is rough, as the potential's slope in the semiconductor's middle is followed in a straight line to the face", "every interface is clean and at 0 K; the search lets the outer 3 to 4 Å of each crystal mix, which for a reactive metal can take up most or all of the contact, as that may be only 11 Å thick", "the search is short and can miss the lowest arrangement, and the barriers have no image lowering or band bending", "the k-mesh is shifted to leave out the zone's centre, so states at a band's very edge aren't sampled; a negative barrier means that the Fermi level lies in the band, and its size is rough", "VASP supplied the band edges' small steps from the k-mesh to the true extrema, and the spin–orbit shift", "the search could add or remove outer atoms, so the element that meets the contact needn't be the one that usually ends this face"], "caution": "Some of these results are doubtful; see the notes after them.", "electron_barrier_eV": 0.08, "hole_barrier_eV": 2.08, "hse06_band_gap_eV": 2.16, "interface_energy_J_per_m2": 0.27, "interface_energy_with_no_reservoir_J_per_m2": 1.17, "values_are": "means over the cells", "cells_without_a_result": 0, "barrier_standard_error_eV": 0.14, "barrier_standard_error_is": "from the 0.14 eV by which such a contact's cells usually scatter", "chemical_potentials_against_the_elements_eV": {"Cd": -0.81, "S": -0.81, "Ti": -0.6, "Ge": -0.3}, "cells": [{"contact_face": "(001)", "contact_strains_percent": [-3.2, -4.4], "area_angstrom2": 60.2, "formula": "Cd28Ge37S33Ti23", "electron_barrier_eV": 0.08, "hole_barrier_eV": 2.08, "interface_energy_J_per_m2": 0.27, "rough_electron_barrier_at_the_opposite_face_eV": -0.21, "depth_of_the_deepest_atom_whose_bonding_differs_from_the_bulks_angstrom": 3.7, "k_mesh": [4, 4, 1], "largest_force_eV_per_angstrom": 0.05, "relaxation_settled": true, "thickest_mixed_layer_angstrom": 0.8, "contact_atoms": 60, "contact_atoms_over_3.6_angstrom_from_the_semiconductors": 37, "structure_from_the_learned_potential": {"lattice_angstrom": [[8.341, 0.0, 0.0], [4.17, 7.223, 0.0], [0.391, 0.542, 41.298]], "species": ["Ge", "Ge", "Ge", "Ge", "Ti", "Ti", "Ti", "Ge", "Ge", "Ge", "Ti", "Ti", "Ti", "Ge", "Ge", "S", "Ti", "S", "S", "S", "Cd", "Cd", "Cd", "Cd", "S", "S", "S", "S", "Cd", "Cd", "Cd", "Cd", "S", "S", "S", "S", "Cd", "Cd", "Cd", "Cd", "S", "S", "S", "S", "Cd", "Cd", "Cd", "Cd", "S", "S", "S", "S", "Cd", "Cd", "Cd", "Cd", "S", "S", "S", "S", "Cd", "Cd", "Cd", "Cd", "S", "S", "S", "S", "Cd", "Cd", "Cd", "Cd", "S", "S", "S", "S", "Ti", "Ti", "Ge", "Ti", "Ge", "Ti", "Ge", "Ge", "S", "Ge", "Ti", "Ge", "Ge", "Ge", "Ge", "Ti", "Ge", "Ti", "Ge", "Ge", "Ge", "Ge", "Ge", "Ge", "Ti", "Ti", "Ti", "Ge", "Ge", "Ge", "Ge", "Ge", "Ge", "Ti", "Ti", "Ti", "Ge", "Ge", "Ge", "Ge", "Ge", "Ge", "Ti", "Ti", "Ti"], "cartesian_positions_angstrom": [[7.982, 1.903, -15.57], [2.338, 1.903, -15.341], [10.663, 6.758, -15.322], [3.867, 4.338, -15.217], [5.1, 1.891, -15.316], [9.345, 4.327, -15.293], [5.077, 6.748, -15.212], [7.851, 6.62, -15.096], [6.589, 4.133, -14.991], [5.322, 0.262, -13.113], [7.421, 1.806, -13.194], [11.233, 5.544, -13.089], [2.761, 0.79, -12.996], [4.224, 3.132, -12.97], [9.828, 3.113, -12.939], [4.672, 7.064, -12.796], [8.011, 5.146, -12.7], [6.49, 3.444, -11.666], [9.939, 4.747, -11.188], [7.168, 6.71, -11.038], [6.327, 3.58, -9.124], [8.353, 7.169, -8.865], [10.38, 3.743, -8.83], [4.268, 7.215, -8.459], [6.257, 1.188, -8.142], [4.256, 4.756, -8.127], [2.14, 1.338, -8.06], [8.251, 4.79, -8.0], [6.256, 1.204, -5.5], [8.341, 4.816, -5.5], [2.085, 1.204, -5.5], [4.17, 4.816, -5.5], [0.0, 0.0, -4.666], [10.426, 3.612, -4.666], [8.341, 7.223, -4.666], [6.256, 3.612, -4.666], [0.0, 0.0, -2.112], [10.426, 3.612, -2.112], [8.341, 7.223, -2.112], [6.256, 3.612, -2.112], [6.256, 1.204, -1.277], [8.341, 4.816, -1.277], [2.085, 1.204, -1.277], [4.17, 4.816, -1.277], [6.256, 1.204, 1.277], [8.341, 4.816, 1.277], [2.085, 1.204, 1.277], [4.17, 4.816, 1.277], [0.0, 0.0, 2.112], [10.426, 3.612, 2.112], [8.341, 7.223, 2.112], [6.256, 3.612, 2.112], [0.0, 0.0, 4.666], [10.426, 3.612, 4.666], [8.341, 7.223, 4.666], [6.256, 3.612, 4.666], [6.256, 1.204, 5.5], [8.341, 4.816, 5.5], [2.085, 1.204, 5.5], [4.17, 4.816, 5.5], [8.329, 4.806, 8.012], [4.251, 4.801, 8.038], [6.198, 1.156, 8.042], [2.05, 1.261, 8.045], [12.494, 7.219, 8.862], [10.451, 3.687, 8.866], [8.26, 7.196, 8.891], [6.307, 3.554, 8.908], [12.467, 7.212, 11.38], [10.47, 3.904, 11.383], [8.054, 7.07, 11.411], [6.511, 3.422, 11.451], [4.175, 2.388, 11.881], [8.685, 2.356, 12.284], [6.024, 5.769, 12.324], [10.278, 6.278, 12.383], [4.239, 2.378, 14.206], [9.375, 2.282, 14.737], [3.014, 0.167, 14.794], [5.547, 5.178, 14.795], [6.645, 2.513, 14.829], [9.96, 6.99, 14.828], [2.824, 4.441, 14.825], [8.221, 4.841, 14.87], [0.023, 0.035, 14.881], [2.838, 2.438, 16.776], [1.312, 0.035, 17.017], [6.907, 4.854, 17.06], [4.141, 0.039, 17.071], [8.196, 2.479, 17.05], [4.118, 4.826, 17.08], [9.686, 4.832, 17.093], [11.041, 7.206, 17.186], [5.487, 2.438, 17.193], [6.219, 3.663, 19.351], [10.347, 6.032, 19.347], [2.03, 1.26, 19.241], [4.84, 6.041, 19.313], [4.782, 1.203, 19.337], [9.017, 3.585, 19.284], [7.583, 1.232, 19.325], [3.436, 3.613, 19.283], [7.592, 6.035, 19.326], [9.012, 1.191, 21.491], [4.829, 3.619, 21.541], [8.985, 6.005, 21.581], [6.194, 6.051, 21.574], [6.18, 1.206, 21.536], [10.39, 3.674, 21.512], [7.618, 3.632, 21.541], [11.771, 6.04, 21.53], [3.407, 1.215, 21.563], [8.265, 4.847, 23.838], [8.319, 0.01, 23.762], [4.111, 2.411, 23.79], [6.918, 7.195, 23.858], [6.879, 2.42, 23.712], [11.11, 4.838, 23.782], [9.726, 2.413, 23.657], [5.542, 4.81, 23.816], [5.492, 0.013, 23.805]]}, "structure_relaxed_in_r2scan": {"lattice_angstrom": [[8.341, 0.0, 0.0], [4.17, 7.223, 0.0], [0.4, 0.543, 41.289]], "species": ["Ge", "Ge", "Ge", "Ge", "Ti", "Ti", "Ti", "Ge", "Ge", "Ge", "Ti", "Ti", "Ti", "Ge", "Ge", "S", "Ti", "S", "S", "S", "Cd", "Cd", "Cd", "Cd", "S", "S", "S", "S", "Cd", "Cd", "Cd", "Cd", "S", "S", "S", "S", "Cd", "Cd", "Cd", "Cd", "S", "S", "S", "S", "Cd", "Cd", "Cd", "Cd", "S", "S", "S", "S", "Cd", "Cd", "Cd", "Cd", "S", "S", "S", "S", "Cd", "Cd", "Cd", "Cd", "S", "S", "S", "S", "Cd", "Cd", "Cd", "Cd", "S", "S", "S", "S", "Ti", "Ti", "Ge", "Ti", "Ge", "Ti", "Ge", "Ge", "S", "Ge", "Ti", "Ge", "Ge", "Ge", "Ge", "Ti", "Ge", "Ti", "Ge", "Ge", "Ge", "Ge", "Ge", "Ge", "Ti", "Ti", "Ti", "Ge", "Ge", "Ge", "Ge", "Ge", "Ge", "Ti", "Ti", "Ti", "Ge", "Ge", "Ge", "Ge", "Ge", "Ge", "Ti", "Ti", "Ti"], "cartesian_positions_angstrom": [[7.97, 1.928, -15.525], [2.332, 1.901, -15.281], [10.636, 6.749, -15.253], [3.796, 4.358, -15.171], [5.09, 1.885, -15.317], [9.326, 4.343, -15.221], [5.057, 6.779, -15.129], [7.877, 6.661, -15.047], [6.522, 4.154, -14.897], [5.256, 0.305, -12.969], [7.361, 1.795, -13.163], [11.177, 5.547, -13.031], [2.702, 0.792, -12.943], [4.286, 3.095, -12.931], [9.743, 3.111, -12.918], [4.6, 7.057, -12.731], [7.92, 5.157, -12.751], [6.478, 3.422, -11.622], [9.918, 4.751, -11.147], [6.996, 6.681, -10.964], [6.366, 3.584, -9.07], [8.471, 7.183, -9.015], [10.403, 3.72, -8.827], [4.404, 7.188, -8.628], [6.364, 1.145, -8.151], [4.277, 4.755, -8.097], [2.228, 1.326, -8.04], [8.293, 4.824, -7.983], [6.256, 1.204, -5.5], [8.341, 4.816, -5.5], [2.085, 1.204, -5.5], [4.17, 4.816, -5.5], [0.0, 0.0, -4.666], [10.426, 3.612, -4.666], [8.341, 7.223, -4.666], [6.256, 3.612, -4.666], [0.0, 0.0, -2.112], [10.426, 3.612, -2.112], [8.341, 7.223, -2.112], [6.256, 3.612, -2.112], [6.256, 1.204, -1.277], [8.341, 4.816, -1.277], [2.085, 1.204, -1.277], [4.17, 4.816, -1.277], [6.256, 1.204, 1.277], [8.341, 4.816, 1.277], [2.085, 1.204, 1.277], [4.17, 4.816, 1.277], [0.0, 0.0, 2.112], [10.426, 3.612, 2.112], [8.341, 7.223, 2.112], [6.256, 3.612, 2.112], [0.0, 0.0, 4.666], [10.426, 3.612, 4.666], [8.341, 7.223, 4.666], [6.256, 3.612, 4.666], [6.256, 1.204, 5.5], [8.341, 4.816, 5.5], [2.085, 1.204, 5.5], [4.17, 4.816, 5.5], [8.34, 4.81, 8.022], [4.244, 4.801, 8.056], [6.199, 1.154, 8.059], [2.051, 1.255, 8.066], [12.494, 7.217, 8.873], [10.449, 3.682, 8.861], [8.266, 7.192, 8.89], [6.315, 3.562, 8.875], [12.47, 7.207, 11.417], [10.495, 3.889, 11.416], [8.055, 7.074, 11.446], [6.552, 3.4, 11.442], [4.214, 2.386, 11.783], [8.698, 2.347, 12.288], [6.037, 5.745, 12.299], [10.284, 6.261, 12.387], [4.196, 2.374, 14.111], [9.39, 2.241, 14.79], [3.026, 0.193, 14.798], [5.534, 5.188, 14.768], [6.572, 2.542, 14.857], [9.957, 7.031, 14.856], [2.824, 4.376, 14.848], [8.211, 4.844, 14.898], [-0.006, 0.017, 14.888], [2.834, 2.431, 16.807], [1.313, 0.031, 16.981], [6.905, 4.85, 17.069], [4.132, 0.037, 17.088], [8.209, 2.471, 17.036], [4.132, 4.814, 17.095], [9.696, 4.86, 17.069], [11.049, 7.229, 17.197], [5.474, 2.428, 17.221], [6.215, 3.66, 19.378], [10.358, 6.034, 19.359], [2.02, 1.251, 19.268], [4.844, 6.05, 19.312], [4.774, 1.206, 19.383], [9.019, 3.599, 19.28], [7.576, 1.248, 19.331], [3.427, 3.616, 19.294], [7.6, 6.029, 19.34], [8.997, 1.202, 21.502], [4.821, 3.623, 21.56], [8.98, 6.011, 21.606], [6.185, 6.055, 21.599], [6.19, 1.203, 21.563], [10.381, 3.667, 21.51], [7.624, 3.644, 21.549], [11.771, 6.038, 21.553], [3.392, 1.214, 21.598], [8.256, 4.859, 23.863], [8.304, -0.008, 23.807], [4.101, 2.428, 23.8], [6.896, 7.219, 23.905], [6.897, 2.433, 23.729], [11.105, 4.85, 23.809], [9.726, 2.419, 23.675], [5.549, 4.807, 23.867], [5.485, 0.029, 23.826]]}}], "notes_on_the_results": {"notes": ["in cell 1 the two interfaces together are rich in the semiconductor's anions, as the search could choose among a face's endings and add atoms; a real contact with fewer to draw on could have another barrier", "at electron barriers under 0.18 eV the Fermi level is inside r²SCAN's own conduction band, whose electrons may hold the barrier up", "the search could add or remove atoms at the chemical potentials given, as if from a reservoir, and the interface energy includes what that gained; had the two crystals been their only source, with pure elements left over, the same cells would give 1.17 J/m², or less if those elements reacted in turn", "the calculated gap is 0.2 to 0.4 eV narrower than the measured one"]}, "run_times": ["structure search with the learned potential PET-MAD, 2 runs (120 to 121 atoms): 646 to 903 s each on 16 vCPUs (AMD EPYC).", "r²SCAN relaxation in our DFT code (121 atoms): 299 s on 16 vCPUs (AMD EPYC).", "r²SCAN single point in our DFT code (121 atoms): 719 s on 16 vCPUs (AMD EPYC)."]}